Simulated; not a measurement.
{"material": "amorphous Mg₀.₉Be₀.₁O₁ on GaN", "family": "amorphous insulators on GaN and silicon carbide", "design": {"channel": "GaN", "host": "Mg", "guest": "Be", "share": 0.1, "nitrogen": 0}, "what": "one cell of amorphous Mg₀.₉Be₀.₁O₁", "formula": "Be7Mg60O67", "method": "Quenched from the melt with the learned potential PET-MAD, which also gave the vibrations, and relaxed with its cell in r²SCAN (our DFT code). The gap with vibrations is from one snapshot, so its difference from the gap at rest is noisy. A gap is at Γ. It passes over one filled level for every 20 anions, and up to as many empty ones that are spread over fewer than ten atoms. The optical permittivity is from r²SCAN in VASP.", "check_against_measurements": {"summary": "Barriers for holes were compared with 18 photoemission values from three groups, mostly of simple oxides on GaN. A change of insulator within one group's values was 0.63 eV off, against 1.03 eV for predicting no change, but among the metal oxides alone it was hardly better than predicting no change. Barriers for electrons failed the same check (1.6 eV off, no better than no change), and oxynitrides, the interface's own dipole and the other properties are unchecked.", "properties": {"barrier for holes": {"bar": "missed, with an error in a change of 0.63 eV, where 0.5 was allowed and predicting no change gives 1.03", "least_change_taken_as_resolved": "0.65 eV"}}, "failed": {"barrier for electrons": "an error in a change of 1.63 eV, against a bar of 0.50 and 1.60 for predicting no change"}}, "known_limit": "Against 12 measured cases on GaN and SiC, ten of this method's conduction edges were within about 0.8 eV, as often high as low. MgO's was about 3 eV too low, and that of an oxide of Al and Ti 1.5 eV too high. So a change in the barrier for electrons between insulators was no better than predicting none.", "caveats": ["By our own rule, a cell is partly crystallised if its cations' strongest Bragg peak is over half a perfect crystal's. Glassy ones have 0.15 to 0.4 of it, and some lie between.", "The hybrid's gaps of these glasses can miss those of real films by about 2 eV either way. Silica's is 9.9 eV against a measured 8.9 (Afanas'ev and Stesmans, 2000), and MgO's barriers on GaN are 2.3 eV for holes and 0.1 for electrons, against a measured 1.2 and 2.8 (Supardan and colleagues, 2019)."], "quench_ps": 14.1, "partly_crystallised": false, "density_g_cm3": 2.922, "optical_permittivity_zz": 2.903, "gap_ev": {"r2scan": 3.569, "hse06": 4.48, "dielectric_dependent_pbe0": 6.1, "dielectric_dependent_pbe0_with_vibrations": 5.955}, "cations": {"Be": {"anions_around": 3.286, "median_bond_angstrom": 1.561}, "Mg": {"anions_around": 4.567, "median_bond_angstrom": 2.024}}, "largest_force_left_ev_angstrom": 0.028, "structure_from_learned_potential": {"lattice_angstrom": [[11.404, 0.0, 0.0], [0.0, 11.404, 0.0], [0.0, 0.0, 11.404]], "sites_fractional": [["Be", 0.6197, 0.8405, 0.3428], ["O", 0.6483, 0.5587, 0.7928], ["O", 0.3036, 0.7753, 0.5841], ["Mg", 0.6937, 0.7259, 0.718], ["O", 0.0734, 0.4021, 0.4169], ["O", 0.6049, 0.4587, 0.3315], ["O", 0.7539, 0.009, 0.1671], ["O", 0.4309, 0.6867, 0.3826], ["Mg", 0.1996, 0.8461, 0.2331], ["Mg", 0.2851, 0.2913, 0.2702], ["O", 0.9511, 0.4911, 0.6736], ["O", 0.0624, 0.5165, 0.2138], ["O", 0.4327, 0.3333, 0.197], ["O", 0.4315, 0.8446, 0.0311], ["Mg", 0.318, 0.6259, 0.5042], ["O", 0.0722, 0.8326, 0.3468], ["O", 0.252, 0.3826, 0.6099], ["Be", 0.2607, 0.0431, 0.6131], ["Mg", 0.1332, 0.7974, 0.5053], ["O", 0.4835, 0.5877, 0.1524], ["O", 0.7319, 0.785, 0.2932], ["O", 0.7188, 0.3354, 0.7017], ["Mg", 0.4271, 0.1396, 0.4709], ["Be", 0.4828, 0.97, 0.9814], ["Mg", 0.7389, 0.4956, 0.6361], ["Mg", 0.7381, 0.1852, 0.7865], ["Mg", 0.8145, 0.332, 0.1347], ["Mg", 0.2044, 0.2813, 0.9966], ["O", 0.5958, 0.8541, 0.4762], ["Mg", 0.0261, 0.8241, 0.0289], ["Mg", 0.2299, 0.5385, 0.183], ["O", 0.675, 0.2447, 0.1841], ["Mg", 0.9651, 0.3434, 0.9136], ["O", 0.9157, 0.3278, 0.2765], ["Mg", 0.8029, 0.7476, 0.4475], ["O", 0.5118, 0.2871, 0.4909], ["Mg", 0.5497, 0.2886, 0.316], ["Mg", 0.2151, 0.5526, 0.9056], ["O", 0.1287, 0.344, 0.8364], ["Be", 0.1086, 0.9266, 0.6956], ["Mg", 0.074, 0.1724, 0.7515], ["O", 0.2837, 0.4686, 0.3368], ["Mg", 0.6564, 0.1108, 0.0514], ["Mg", 0.1616, 0.2756, 0.5119], ["Mg", 0.2935, 0.2986, 0.7664], ["Mg", 0.6041, 0.4579, 0.1509], ["Mg", 0.4308, 0.7398, 0.2069], ["O", 0.988, 0.0194, 0.1747], ["O", 0.1712, 0.2118, 0.1619], ["O", 0.7728, 0.5002, 0.1555], ["Mg", 0.952, 0.0972, 0.9241], ["Mg", 0.2722, 0.7719, 0.0113], ["Mg", 0.1187, 0.4438, 0.6926], ["O", 0.1419, 0.6166, 0.4594], ["O", 0.2705, 0.1922, 0.4128], ["O", 0.1755, 0.8992, 0.0715], ["O", 0.5332, 0.8718, 0.2468], ["Mg", 0.3905, 0.8859, 0.7066], ["O", 0.2271, 0.9067, 0.7742], ["O", 0.7639, 0.1377, 0.46], ["Mg", 0.4158, 0.5041, 0.0214], ["Mg", 0.6953, 0.1096, 0.2988], ["Mg", 0.9473, 0.9516, 0.3351], ["O", 0.7173, 0.6509, 0.565], ["Mg", 0.6513, 0.8711, 0.123], ["O", 0.3803, 0.6274, 0.9006], ["O", 0.3469, 0.2201, 0.9184], ["Mg", 0.4257, 0.3927, 0.5887], ["O", 0.9048, 0.2195, 0.8073], ["Mg", 0.476, 0.6062, 0.7522], ["Mg", 0.5998, 0.9587, 0.7861], ["Mg", 0.1831, 0.0476, 0.3912], ["O", 0.9987, 0.008, 0.7256], ["Mg", 0.2723, 0.0584, 0.8582], ["Mg", 0.9893, 0.6188, 0.799], ["O", 0.9252, 0.2348, 0.0464], ["O", 0.6949, 0.7252, 0.022], ["Be", 0.1709, 0.4967, 0.405], ["O", 0.1503, 0.9821, 0.5539], ["O", 0.8224, 0.395, 0.5006], ["O", 0.6284, 0.1013, 0.6783], ["O", 0.0113, 0.2303, 0.5901], ["O", 0.5513, 0.412, 0.9939], ["O", 0.4618, 0.3356, 0.745], ["O", 0.6262, 0.2059, 0.9092], ["O", 0.0137, 0.109, 0.3846], ["Mg", 0.2039, 0.742, 0.7273], ["O", 0.4842, 0.0765, 0.0752], ["Mg", 0.963, 0.5186, 0.5036], ["Mg", 0.1397, 0.0581, 0.0858], ["Mg", 0.0195, 0.6736, 0.2947], ["Mg", 0.4485, 0.5209, 0.3088], ["O", 0.5296, 0.1101, 0.3383], ["Mg", 0.7671, 0.5922, 0.9233], ["O", 0.7422, 0.896, 0.7219], ["O", 0.3848, 0.0039, 0.5713], ["O", 0.2644, 0.7026, 0.175], ["Be", 0.015, 0.4176, 0.2918], ["Mg", 0.5257, 0.7359, 0.9434], ["O", 0.6349, 0.9463, 0.9584], ["Mg", 0.4889, 0.1713, 0.8045], ["O", 0.4563, 0.5613, 0.5889], ["O", 0.8978, 0.9436, 0.9837], ["O", 0.5284, 0.7794, 0.7641], ["Mg", 0.9037, 0.8608, 0.6879], ["O", 0.8719, 0.9073, 0.5033], ["O", 0.9194, 0.5063, 0.933], ["O", 0.1109, 0.6827, 0.9607], ["Be", 0.8747, 0.9908, 0.1106], ["Mg", 0.406, 0.869, 0.4516], ["Mg", 0.7841, 0.671, 0.1753], ["O", 0.2409, 0.1448, 0.7002], ["Mg", 0.9843, 0.0544, 0.5529], ["O", 0.306, 0.9468, 0.32], ["O", 0.4412, 0.0041, 0.8401], ["Mg", 0.7763, 0.8497, 0.9105], ["O", 0.848, 0.7191, 0.8165], ["Mg", 0.9042, 0.2494, 0.4347], ["Mg", 0.774, 0.4715, 0.3464], ["Mg", 0.7094, 0.9827, 0.5568], ["Mg", 0.0028, 0.1902, 0.2098], ["Mg", 0.89, 0.3275, 0.6637], ["Mg", 0.6025, 0.3834, 0.8355], ["O", 0.9438, 0.7216, 0.141], ["Mg", 0.4728, 0.2541, 0.043], ["Mg", 0.5602, 0.6695, 0.4981], ["Mg", 0.0018, 0.5807, 0.0627], ["O", 0.886, 0.6086, 0.3805], ["O", 0.0566, 0.794, 0.6617], ["O", 0.1617, 0.5875, 0.7535], ["O", 0.2511, 0.4513, 0.0374], ["Mg", 0.4418, 0.015, 0.2286], ["O", 0.1218, 0.1172, 0.9271], ["Mg", 0.6572, 0.2391, 0.5632]]}, "structure_after_r2scan": {"lattice_angstrom": [[11.462, -0.271, 0.011], [-0.271, 11.309, 0.063], [0.011, 0.063, 11.377]], "sites_fractional": [["Be", 0.6208, 0.8411, 0.3436], ["O", 0.6494, 0.5593, 0.7904], ["O", 0.3029, 0.7752, 0.5836], ["Mg", 0.689, 0.7251, 0.7179], ["O", 0.0702, 0.3976, 0.4148], ["O", 0.6054, 0.467, 0.3284], ["O", 0.7536, 0.0126, 0.1671], ["O", 0.4308, 0.6838, 0.3818], ["Mg", 0.2003, 0.8487, 0.2333], ["Mg", 0.2856, 0.2923, 0.2667], ["O", 0.9513, 0.4908, 0.6716], ["O", 0.0577, 0.5176, 0.2129], ["O", 0.4344, 0.337, 0.1933], ["O", 0.4332, 0.8403, 0.0322], ["Mg", 0.3185, 0.6238, 0.5077], ["O", 0.0732, 0.8355, 0.3482], ["O", 0.2531, 0.3855, 0.6071], ["Be", 0.2625, 0.0427, 0.6162], ["Mg", 0.1349, 0.7959, 0.5054], ["O", 0.4815, 0.5926, 0.147], ["O", 0.7308, 0.7839, 0.2965], ["O", 0.7213, 0.3364, 0.7036], ["Mg", 0.4277, 0.1414, 0.4699], ["Be", 0.4834, 0.9689, 0.9806], ["Mg", 0.7473, 0.4981, 0.6376], ["Mg", 0.7345, 0.1863, 0.79], ["Mg", 0.8151, 0.3354, 0.1317], ["Mg", 0.2023, 0.279, 0.9956], ["O", 0.5946, 0.8555, 0.4769], ["Mg", 0.0268, 0.8264, 0.0235], ["Mg", 0.2246, 0.5389, 0.1817], ["O", 0.6737, 0.2474, 0.1831], ["Mg", 0.9648, 0.3444, 0.9105], ["O", 0.9128, 0.3233, 0.274], ["Mg", 0.8072, 0.7468, 0.4477], ["O", 0.5171, 0.2904, 0.4904], ["Mg", 0.5509, 0.2913, 0.3126], ["Mg", 0.2128, 0.5506, 0.9072], ["O", 0.129, 0.3427, 0.8351], ["Be", 0.1073, 0.9235, 0.6959], ["Mg", 0.0749, 0.171, 0.7536], ["O", 0.28, 0.466, 0.3324], ["Mg", 0.6582, 0.1141, 0.0513], ["Mg", 0.1632, 0.274, 0.5087], ["Mg", 0.2949, 0.3005, 0.7669], ["Mg", 0.6063, 0.4674, 0.1481], ["Mg", 0.4278, 0.7407, 0.2079], ["O", 0.9862, 0.0178, 0.1777], ["O", 0.1692, 0.2121, 0.1628], ["O", 0.7776, 0.5047, 0.1543], ["Mg", 0.9485, 0.0988, 0.9275], ["Mg", 0.2688, 0.7746, 0.0141], ["Mg", 0.1192, 0.4416, 0.6894], ["O", 0.1424, 0.613, 0.4587], ["O", 0.2738, 0.1942, 0.4124], ["O", 0.178, 0.9037, 0.0711], ["O", 0.5355, 0.8739, 0.248], ["Mg", 0.3894, 0.8864, 0.7094], ["O", 0.2248, 0.9052, 0.7749], ["O", 0.7642, 0.136, 0.4609], ["Mg", 0.4122, 0.4925, 0.0249], ["Mg", 0.695, 0.1118, 0.2993], ["Mg", 0.9487, 0.9509, 0.3387], ["O", 0.7174, 0.6525, 0.5652], ["Mg", 0.6479, 0.8729, 0.1197], ["O", 0.3813, 0.6148, 0.9001], ["O", 0.3461, 0.2208, 0.9208], ["Mg", 0.4284, 0.3926, 0.5854], ["O", 0.9029, 0.2159, 0.8063], ["Mg", 0.4759, 0.5999, 0.7538], ["Mg", 0.5986, 0.9554, 0.787], ["Mg", 0.1848, 0.0458, 0.3914], ["O", 0.0015, 0.0035, 0.7262], ["Mg", 0.2695, 0.0566, 0.8626], ["Mg", 0.9893, 0.6205, 0.7946], ["O", 0.9235, 0.2357, 0.0456], ["O", 0.694, 0.7263, 0.0213], ["Be", 0.1704, 0.4942, 0.4028], ["O", 0.1517, 0.9804, 0.555], ["O", 0.8226, 0.3916, 0.4984], ["O", 0.6278, 0.1001, 0.6799], ["O", 0.0132, 0.2312, 0.5928], ["O", 0.5549, 0.4185, 0.9923], ["O", 0.4628, 0.3367, 0.7427], ["O", 0.6226, 0.2116, 0.9102], ["O", 0.0183, 0.1107, 0.387], ["Mg", 0.2016, 0.7411, 0.7252], ["O", 0.4862, 0.0746, 0.0748], ["Mg", 0.9683, 0.5189, 0.5012], ["Mg", 0.1356, 0.0591, 0.0883], ["Mg", 0.0205, 0.6746, 0.2919], ["Mg", 0.4474, 0.5205, 0.3045], ["O", 0.5298, 0.1124, 0.339], ["Mg", 0.7662, 0.5929, 0.9223], ["O", 0.7423, 0.8969, 0.724], ["O", 0.3857, 0.0067, 0.5753], ["O", 0.26, 0.7049, 0.1781], ["Be", 0.0129, 0.4147, 0.2905], ["Mg", 0.5202, 0.724, 0.9514], ["O", 0.6378, 0.952, 0.9571], ["Mg", 0.4879, 0.1702, 0.8004], ["O", 0.4561, 0.5632, 0.5898], ["O", 0.8972, 0.942, 0.987], ["O", 0.5264, 0.7784, 0.7676], ["Mg", 0.9021, 0.8565, 0.6897], ["O", 0.8737, 0.907, 0.505], ["O", 0.9158, 0.5051, 0.9305], ["O", 0.1124, 0.6835, 0.9611], ["Be", 0.8731, 0.988, 0.1136], ["Mg", 0.4097, 0.8704, 0.4547], ["Mg", 0.7844, 0.6775, 0.1743], ["O", 0.2421, 0.1441, 0.7025], ["Mg", 0.9883, 0.0525, 0.5547], ["O", 0.3086, 0.9473, 0.3238], ["O", 0.44, 0.0023, 0.8429], ["Mg", 0.7743, 0.8524, 0.9077], ["O", 0.8496, 0.721, 0.8165], ["Mg", 0.908, 0.2486, 0.435], ["Mg", 0.7743, 0.4732, 0.3465], ["Mg", 0.711, 0.9817, 0.5588], ["Mg", 0.0006, 0.1905, 0.2087], ["Mg", 0.8895, 0.3245, 0.6616], ["Mg", 0.6037, 0.385, 0.834], ["O", 0.9458, 0.7244, 0.1402], ["Mg", 0.4784, 0.2525, 0.0403], ["Mg", 0.5623, 0.6675, 0.4941], ["Mg", 0.9951, 0.5815, 0.0631], ["O", 0.8886, 0.6111, 0.3836], ["O", 0.0532, 0.7875, 0.662], ["O", 0.1604, 0.5853, 0.7551], ["O", 0.2443, 0.4482, 0.0404], ["Mg", 0.4444, 0.0144, 0.2293], ["O", 0.1185, 0.1167, 0.9287], ["Mg", 0.6607, 0.2406, 0.5614]]}, "run_times": ["r²SCAN and HSE06 on the channel's crystal in our DFT code (4 atoms): 11 s on 16 vCPUs (Intel Xeon).", "melt, quench and vibrations of the glass with PET-MAD, 6 runs (134 atoms): 1,960 to 3,167 s each on 4 vCPUs (AMD EPYC).", "r²SCAN relaxation of the glass in our DFT code, 6 runs (134 atoms): 152 to 632 s each on 16 vCPUs (AMD EPYC, Intel Xeon).", "levels of the glass in our DFT code, once with HSE06 and twice with dielectric-dependent PBE0, 6 runs (134 atoms): 310 to 673 s each on 16 vCPUs (AMD EPYC, Intel Xeon).", "melt and quench of the insulator on the channel with PET-MAD, 10 runs (317 atoms): 960 to 3,213 s each on 16 vCPUs (AMD EPYC, Intel Xeon).", "r²SCAN relaxation of the stack in our DFT code, 10 runs (407 atoms): 341 to 973 s each on 16 vCPUs (AMD EPYC, Intel Xeon)."]}